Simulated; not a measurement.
{"formula": "Ca2Ag4Ga3Sn", "space_group": "P-4m2", "property": "plasma frequency and Fermi velocity", "method": {"name": "r²SCAN", "program": "The DFT code and BoltzTraP2 26.3.1", "known_error": "In our tests on 28 metals, its plasma frequencies missed the measured ones by 13% in the median and were mostly too high, most of all in the magnets Fe and FeSn, at 1.7 and 2.6 times the measured."}, "notes": ["BoltzTraP2 interpolated the bands from 594 irreducible k-points. The sums over the Fermi surface are at 300 K, without spin–orbit coupling. The plasma frequency is Drude's, unscreened. All electrons are taken to have one mean free path λ, which isn't calculated. Correlations that make electrons heavier are left out.", "The remaining notes are on the crystal's structure and ground state.", "r²SCAN puts grey tin, the reference for Sn, about 0.1 eV per atom too far below white tin, the metal (against the real difference in Mehl et al., arXiv:2010.07168). So a metal's formation energy can be about 0.1 eV too high for each Sn atom, as our fit to measured intermetallics also finds, with a wide scatter. That changes its energy above the hull only where elemental Sn is a competing phase."], "values": {"plasma_frequency_eV": 5.42, "rms_fermi_velocity_1e5_m_per_s": 7.5, "resistivity_times_mean_free_path_1e-16_ohm_m2": 13.2, "lowest_plasma_frequency_eV": 2.86, "highest_plasma_frequency_eV": 6.32, "resistivity_times_mean_free_path_along_best_axis_1e-16_ohm_m2": 9.86, "resistivity_times_mean_free_path_along_worst_axis_1e-16_ohm_m2": 41.0}, "structure": {"cell": {"a": 4.42, "c": 11.019}, "sites": [["Ca", "2g", 0, 0.5, 0.2402], ["Ag", "1a", 0, 0, 0], ["Ag", "1b", 0.5, 0.5, 0], ["Ag", "2g", 0, 0.5, 0.6492], ["Ga", "1c", 0.5, 0.5, 0.5], ["Ga", "2g", 0, 0.5, 0.877], ["Sn", "1d", 0, 0, 0.5]], "relaxed_in": "r²SCAN", "starting_structure": "a calculated one from the Alexandria database"}, "ground_state": {"method": "r²SCAN", "program": "dft", "energy_above_hull_meV_per_atom": 98, "magnetic_order": "none"}, "notes_on_the_results": {"notes": ["The plasma frequency is 6.32 eV in the ab plane and 2.86 along c, with a root mean square of 5.42. On their own k-mesh, these sums have 0.43 states per eV and atom at the Fermi level.", "The resistivity times λ is 9.86 × 10⁻¹⁶ Ω m² in the ab plane and 41.0 along c, with a harmonic mean of 13.2."]}, "run_times": {"this_property": ["r²SCAN single point with band energies (10 atoms, 200 k-points, bands at 50 k-points): 29 s on 4 vCPUs (AMD EPYC).", "r²SCAN single point with band energies, 6 runs (10 atoms, 200 k-points): from 16 s (bands at 105 k-points) to 56 s (bands at 594 k-points) on 16 vCPUs (AMD EPYC), summing to 3.6 min.", "BoltzTraP2, band interpolation and Boltzmann transport, 4 runs (10 atoms, 7 bands): from 9 s (50 irreducible k-points) to 12 s (252 irreducible k-points) on 4 vCPUs (AMD EPYC), summing to 41 s.", "Together these used 62 vCPU-minutes."]}}